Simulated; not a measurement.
{"formula": "SnS", "space_group": "P4/nmm", "property": "Bader charges", "method": {"name": "r²SCAN+rVV10, with Bader's analysis of the density", "program": "our DFT code", "known_error": "In our tests on over 100 crystals, our DFT code's and VASP's mean charges of an element differed by 0.01 e in the median, and by about 0.3 e at most, in perchlorates, where our DFT code's match a calculation with all the electrons."}, "notes": ["A Bader charge is not an oxidation state: in a salt it's usually smaller, and in an alloy it also counts how the atoms share the space.", "Our own script averages the atoms' charges, and gives any maximum of the density on a bond between two like atoms of a non-metal or metalloid to those atoms.", "The values leave out spin–orbit coupling."], "caution": "The crystal's structure or ground state is in some doubt; see the notes after the results.", "values": {"mean_charges_e": {"Sn": 1.04, "S": -1.04}, "mean_basin_volumes_Å3": {"Sn": 25.2, "S": 25.9}}, "structure": {"origin_choice": 2, "cell": {"a": 4.032, "c": 6.29}, "sites": [["Sn", "2c", 0.25, 0.25, 0.24], ["S", "2c", 0.25, 0.25, 0.8325]], "relaxed_in": "r²SCAN+rVV10", "starting_structure": "a calculated one from the Alexandria database"}, "ground_state": {"method": "r²SCAN+rVV10", "program": "our DFT code", "energy_above_hull_meV_per_atom": 62, "magnetic_order": "none"}, "notes_on_the_results": {"notes": ["The remaining notes are on the crystal's structure and ground state.", "The crystal lies 62 meV per atom above another structure of this formula, a measured one (COD 8104281) in space group Pnma.", "At its size, the gap in r²SCAN+rVV10 is typically 20 to 40% too narrow, by our tests, and can be under half the real one."]}, "run_times": {"this_property": ["Our DFT code, r²SCAN+rVV10 single point with Bader charges (4 atoms, 384 k-points): 6 s on 4 vCPUs (AMD EPYC)."]}}